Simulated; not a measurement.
{"formula": "Y12Ni6Zn", "space_group": "Im-3", "property": "magnetic ordering temperature, exchange couplings and magnons", "method": {"name": "r²SCAN linear response, with a classical Monte Carlo", "program": "The DFT code and UppASD 6.0.2"}, "notes": ["The spins are turned slightly, with all the electrons free to relax, and the energy is mapped on E = −Σ J e·e over pairs of unit vectors, so a positive J favours parallel spins.", "The model leaves out anisotropy, which can hold a collinear order against a small gain.", "The Curie–Weiss temperature is much rougher than an ordering temperature, and can have the wrong sign where couplings compete.", "A coupling's neighbours are the number of such pairs that an atom of its first site has, on average."], "caution": "Some of these results are doubtful; see the notes after them.", "structure": {"cell": {"a": 9.677}, "sites": [["Y", "24g", 0, 0.1872, 0.3015], ["Ni", "12e", 0.1213, 0, 0.5], ["Zn", "2a", 0, 0, 0]], "relaxed_in": "r²SCAN", "starting_structure": "a calculated one from the Alexandria database"}, "values": {"curie_temperature_K": null, "mean_field_temperature_K": null, "curie_weiss_temperature_K": 12, "model_keeps_the_order": false, "magnon_bandwidth_meV": null, "mean_spins_with_what_they_induce_μB": {"Y": 0.12, "Ni": 0.09}, "chief_couplings": [{"pair": "Ni–Ni", "distance_Å": 2.35, "neighbours": 1, "J_meV": 0.84}, {"pair": "Y–Ni", "distance_Å": 2.67, "neighbours": 1, "J_meV": -0.24}, {"pair": "Y–Ni", "distance_Å": 2.89, "neighbours": 2, "J_meV": 0.34}, {"pair": "Y–Ni", "distance_Å": 3.49, "neighbours": 1, "J_meV": 0.11}, {"pair": "Y–Ni", "distance_Å": 5.09, "neighbours": 1, "J_meV": 0.25}, {"pair": "Y–Y", "distance_Å": 3.59, "neighbours": 4, "J_meV": -0.02}, {"pair": "Y–Y", "distance_Å": 3.61, "neighbours": 4, "J_meV": 0.25}, {"pair": "Y–Y", "distance_Å": 3.62, "neighbours": 1, "J_meV": 0.38}, {"pair": "Y–Y", "distance_Å": 5.28, "neighbours": 1, "J_meV": 0.43}]}, "ground_state": {"method": "r²SCAN", "program": "dft", "energy_above_hull_meV_per_atom": 16, "magnetic_order": "ferromagnetic", "kind_of_order_is_decided_in_this_method": false}, "notes_on_the_results": {"notes": ["No d or f shell in it has a moment of over 0.25 μB, so the model takes the atoms with the largest moments for its spins. Such moments needn't act as rigid spins, so its temperatures may be far off.", "In this calculation it is a metal.", "All of one atom's couplings add up to: Y +3.39, Ni +2.35 meV. The model fades them out between 12 and 24 Å, and each sum is of the faded ones, though the chief couplings are given whole. Couplings that aren't listed change these sums markedly.", "Cooled in UppASD, the model ends in a spiral or canted state, 0.39 meV per spin below this order. That gain is 20.6% of the cooled state's energy. In that state the Y–Ni pairs at 2.67 Å that are parallel in this order have a mean cosine of −0.58, and the Y–Ni pairs at 8.05 Å that are parallel in this order have a mean cosine of −0.69.", "In a classical Monte Carlo (UppASD) the cooled state orders at 9.5 K, against 15 K in mean field. Since that state isn't the collinear order that was calculated, neither of its temperatures is given as a value. Couplings from small turns may not hold so far from the calculated order, so they suggest only that turning some spins would lower it. Moments this small change their size as they turn, which the model leaves out, so the temperatures may be wrong by a factor of two or more.", "The response is on a k-mesh of 216 points, with a smearing of 0.1 eV.", "A metal's distant couplings converge slowly. In our test on 142 metals of up to 16 atoms, by the force theorem, a k-mesh 1.5 times as fine, with the couplings faded out by 36 Å, changed the mean-field temperature by a median 1%. It changed those stiffnesses and magnon speeds that we would give as values by a median 3%, and one in ten by over 14%, and it reversed the order's stability against small turns in 9 of the metals.", "The remaining notes are on the crystal's structure and ground state.", "The magnetic order is undecided, since the lowest states are too close to rank with confidence. DFT often gives a metal weak moments that the real one lacks, so this one's may not be real."]}, "run_times": {"this_property": ["r²SCAN single point (19 atoms, 32 k-points, spin-polarised, light settings): 19 s on 4 vCPUs (AMD EPYC).", "r²SCAN single point with exchange couplings (19 atoms, 6×6×6 k-mesh, spin-polarised): 34 min on 60 vCPUs (Intel Xeon).", "UppASD, classical Heisenberg Monte Carlo temperature scan with the model's ground state (18 spins and 20,871 couplings per cell, supercells of some thousands of spins): 7.2 min on 4 vCPUs (AMD EPYC).", "Together these used 35 vCPU-hours."]}}